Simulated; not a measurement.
{"reaction": "TiEt(NMe2)3 → TiEt(NMe2)2 + NMe2", "what": "Loss of NMe2 from tris(dimethylamido)(ethyl)titanium as a radical, in the gas", "ligands": {"Et": "ethyl", "NMe2": "dimethylamido"}, "about": "Each species is calculated as one uncharged molecule in vacuum, in its lowest form found, whatever its form in a real solid, liquid or vapour. Molecules are chosen to fill series, and some have never been made.", "series": ["Loss of NMe2 from MEt(NMe2)3 as a radical, in the gas", "Loss of X from TiEtX3 as a radical, in the gas", "Loss of NMe2 from Ti(NMe2)3Z as a radical, in the gas"], "method": {"program": "The DFT code, in Gaussian basis sets, with all electrons and scalar relativity (X2C).", "structures": "Shapes, conformers and spins were searched with the learned potential OrbMol-v2. The lowest few of each spin were then relaxed in PBE0-D3(BJ), which also gave the harmonic vibrations. That used x2c-TZVPPall on C and H, and the energies' basis on other atoms.", "energies": "Single points on those structures, each with a search for lower electronic states, in x2c-TZVPPall (quadruple zeta from K on) with added diffuse functions, and with no counterpoise correction. Open shells are unrestricted, and so is a singlet where that lowers it. Each species has the spin that is lowest in ωB97M-V, which is the main method. ωB97M(2) is a double hybrid. Its second-order term can fail badly for a partly filled d shell, above all in the first row.", "CCSD(T)": "On restricted Hartree–Fock orbitals, in x2c-TZVPPall, plus MP2's change on going to x2c-QZVPPall with added diffuse functions. Hf to Hg instead have cc-pwCVTZ-PP and cc-pwCVQZ-PP, with core potentials. The valence is correlated, with any shells just under it, and the rest is frozen. It isn't extrapolated to a complete basis.", "thermal_terms": "An ideal gas at 1 bar, of rigid rotors with PBE0-D3(BJ)'s unscaled harmonic vibrations. The entropy of modes under about 100 cm⁻¹ is damped by Grimme's formula. Only one conformer counts, so entropies and free energies of floppy molecules are rough. All the methods share these terms, and the spin–orbit shift.", "charges_and_bond_orders": "Intrinsic charges and spin populations come from the DFT code's own form of intrinsic atomic orbitals, and bond orders are Wiberg–Mayer indices in similar orbitals.", "spin_orbit_coupling": "Only degenerate radicals' first-order lowering is counted, from their PBE0 orbitals, or for a free atom from the DFT code's built-in PBE atom."}, "check_against_measurements": "This reaction counts as unchecked, as the check had too few cases like it. On 30 measured transition metals' bond enthalpies (nearly all to F, Cl or methyl, and none of them to Zr or Hf), ωB97M-V is off by a mean of 18 kJ/mol (4.8%), and passes the marks that were set beforehand.", "check_of_the_search": "Of 139 random reactions that were searched again, with 2.5 times the effort and other random starts, 0 of 263 species and 2 of 32 saddles came out over 4 kJ/mol lower. The largest fall in a barrier was 41 kJ/mol (13%). The reaction enthalpies moved by a mean of 0.1 kJ/mol (0.04%). That leaves out 1 whose repeat hadn't ended.", "doubts": ["Some of these results are doubtful; see the notes after them."], "products_less_reactants": {"enthalpy_at_298_K_kJ_per_mol": {"ωB97M-V": 330.9, "PBE0-D3(BJ)": 327.2, "r²SCAN-D4": 334.7, "ωB97M(2)": 355.7, "CCSD(T)": 364.1}, "agreement": "The 5 values agree on its sign. They span 37 kJ/mol, or 11% of ωB97M-V's.", "its_parts_kJ_per_mol": {"ωB97M-V electronic energy": 342.9, "spin–orbit shift": 0.0, "PBE0-D3(BJ) zero-point energy": -14.6, "heating to 298 K": 2.6}, "PBE0-D3(BJ)_entropy_at_298_K_J_per_mol_K": 204, "ωB97M-V_Gibbs_energy_at_1_bar_kJ_per_mol": {"298 K": 270, "500 K": 229, "700 K": 188}, "D3(BJ)_dispersion's_part_of_PBE0's_value_kJ_per_mol": 24.8}, "the_broken_bond_in_PBE0-D3(BJ)": {"ligand": "NMe2", "distances_Å": {"Ti–N": 1.891}, "bond_order": 1.0, "relaxed_force_constant_N_per_m": 311, "ligand's_intrinsic_charge_e": -0.3, "ligand's_Bader_charge_e": -0.51, "electronic_energy_to_part_the_unrelaxed_fragments_kJ_per_mol": 369, "their_relaxation_afterwards_kJ_per_mol": {"the rest": -28, "the ligand": -1}}, "ceilings_on_the_rate": {"method": "A rough ceiling, as no path was searched: the equilibrium constant, times the rate at which the two products would rejoin if every collision of hard spheres 5 Å across did so, and at most kT/h. A barrier to rejoining, a change of spin or the need to line up makes the real rate lower, perhaps by powers of ten. It's the forward rate alone, in the high-pressure limit, so a small molecule at a reactor's pressure can be far slower, and a surface far faster. The rates aren't checked against measurements, and an error of 10 kJ/mol changes one 8-fold at 300 °C. The methods share their entropies, whose error can be tenfold too, and isn't in the spread.", "200 °C": {"log10_of_the_rate_per_s": {"ωB97M-V": -16.0, "PBE0-D3(BJ)": -15.6, "r²SCAN-D4": -16.4, "ωB97M(2)": -18.8, "CCSD(T)": -19.7}, "spread_across_methods_in_powers_of_ten": 4.1, "in_ωB97M-V": {"set_by": "the products' parting", "ΔH_kJ_per_mol": 330, "log10_of_the_prefactor_of_exp(−ΔH/RT)_per_s": 20.3}}, "300 °C": {"log10_of_the_rate_per_s": {"ωB97M-V": -9.7, "PBE0-D3(BJ)": -9.4, "r²SCAN-D4": -10.0, "ωB97M(2)": -12.0, "CCSD(T)": -12.7}, "spread_across_methods_in_powers_of_ten": 3.4, "in_ωB97M-V": {"set_by": "the products' parting", "ΔH_kJ_per_mol": 329, "log10_of_the_prefactor_of_exp(−ΔH/RT)_per_s": 20.2}}, "400 °C": {"log10_of_the_rate_per_s": {"ωB97M-V": -5.3, "PBE0-D3(BJ)": -5.0, "r²SCAN-D4": -5.6, "ωB97M(2)": -7.2, "CCSD(T)": -7.8}, "spread_across_methods_in_powers_of_ten": 2.9, "in_ωB97M-V": {"set_by": "the products' parting", "ΔH_kJ_per_mol": 327, "log10_of_the_prefactor_of_exp(−ΔH/RT)_per_s": 20.1}}}, "species": [{"species": "TiEt(NMe2)3", "name": "tris(dimethylamido)(ethyl)titanium", "formula": "C8H23N3Ti", "spin": "singlet", "starts_relaxed": {"by the learned potential": 32, "by DFT, until clearly higher": 1}, "in_PBE0-D3(BJ)": {"bonds_to_the_centre": [{"ligand": "Et", "count": 1, "distances_Å": {"Ti–C": 2.112}, "bond_order": 0.77, "relaxed_force_constant_N_per_m": 172, "ligand's_intrinsic_charge_e": -0.42}, {"ligand": "NMe2", "count": 3, "distances_Å": {"Ti–N": 1.889}, "bond_order": 1.0, "relaxed_force_constant_N_per_m": 314, "ligand's_intrinsic_charge_e": -0.3}], "angles_degrees": {"C–Ti–N": [106, 107, 109], "N–Ti–N": [112]}, "centre's_charge_e": {"intrinsic": 1.31, "Bader": 2.05}, "dipole_moment_D": 1.25, "highest_filled_level_eV": -6.04, "orbital_gap_eV": 5.62, "zero_point_energy_kJ_per_mol": 810.4, "entropy_at_298_K_J_per_mol_K": 588, "strongest_harmonic_infrared_bands_[cm⁻¹,km/mol]": [[616, 181], [990, 400], [1298, 167], [2972, 641], [3010, 318]], "atoms_Å": "Ti 0.000 0.000 0.000; C 0.649 3.047 -0.119; C -0.405 2.014 -0.492; H 0.896 3.004 0.947; H 0.331 4.075 -0.329; H 1.580 2.889 -0.669; H -0.622 2.060 -1.568; H -1.355 2.241 0.012; C -1.733 -0.887 -2.046; N -1.482 -0.987 -0.631; C -2.464 -1.770 0.065; H -0.964 -0.283 -2.538; H -1.733 -1.875 -2.530; H -2.702 -0.413 -2.257; H -2.233 -1.816 1.130; H -2.497 -2.801 -0.314; H -3.474 -1.350 -0.048; C 2.799 0.178 -0.456; N 1.605 -0.527 -0.849; C 1.847 -1.515 -1.864; H 2.580 0.918 0.320; H 3.253 0.716 -1.300; H 3.559 -0.507 -0.053; H 2.257 -1.065 -2.780; H 0.922 -2.032 -2.125; H 2.568 -2.272 -1.523; C -1.004 0.407 2.618; N 0.139 -0.075 1.884; C 1.225 -0.475 2.734; H -1.812 0.696 1.939; H -0.757 1.289 3.224; H -1.404 -0.361 3.296; H 0.924 -1.281 3.418; H 1.584 0.359 3.355; H 2.064 -0.840 2.140"}}, {"species": "TiEt(NMe2)2", "name": "bis(dimethylamido)(ethyl)titanium", "formula": "C6H17N2Ti", "spin": "doublet", "⟨S²⟩_in_ωB97M-V": 0.754, "starts_relaxed": {"by the learned potential": 32, "by DFT, until clearly higher": 3}, "in_PBE0-D3(BJ)": {"bonds_to_the_centre": [{"ligand": "Et", "count": 1, "distances_Å": {"Ti–C": 2.11}, "bond_order": 0.8, "relaxed_force_constant_N_per_m": 155, "ligand's_intrinsic_charge_e": -0.43}, {"ligand": "NMe2", "count": 2, "distances_Å": {"Ti–N": 1.902}, "bond_order": 0.99, "relaxed_force_constant_N_per_m": 303, "ligand's_intrinsic_charge_e": -0.35}], "angles_degrees": {"C–Ti–N": [115, 122], "N–Ti–N": [123]}, "centre's_charge_e": {"intrinsic": 1.12, "Bader": 1.69}, "centre's_intrinsic_spin_population": 1.12, "dipole_moment_D": 0.99, "highest_filled_level_eV": -4.82, "orbital_gap_eV": 4.07, "zero_point_energy_kJ_per_mol": 593.0, "entropy_at_298_K_J_per_mol_K": 513, "strongest_harmonic_infrared_bands_[cm⁻¹,km/mol]": [[607, 121], [988, 234], [1293, 110], [2974, 480], [3010, 172]], "atoms_Å": "Ti 0.000 0.000 0.000; C 3.088 -0.452 -0.806; C 1.911 -0.895 0.048; H 2.881 -0.580 -1.872; H 4.004 -1.015 -0.596; H 3.325 0.604 -0.652; H 1.694 -1.962 -0.115; H 2.161 -0.809 1.119; C -1.514 2.411 -0.991; N -0.369 1.543 -1.050; C 0.586 1.962 -2.046; H -2.203 2.100 -0.204; H -2.069 2.420 -1.940; H -1.220 3.448 -0.775; H 0.970 2.972 -1.842; H 0.142 1.974 -3.051; H 1.445 1.287 -2.076; C -2.725 -0.589 1.120; N -1.315 -0.869 1.062; C -0.941 -1.956 1.935; H -3.321 -1.473 0.850; H -3.039 -0.279 2.127; H -2.996 0.208 0.425; H 0.132 -2.156 1.875; H -1.176 -1.730 2.985; H -1.465 -2.885 1.672"}}, {"species": "NMe2", "name": "dimethylaminyl radical", "formula": "C2H6N", "smiles": "C[N]C", "spin": "doublet", "⟨S²⟩_in_ωB97M-V": 0.754}], "notes_on_the_results": {"doubts": ["ωB97M-V's reaction energy is 33 kJ/mol below CCSD(T)'s 376 (both electronic), so the main value is unsure."]}, "run_times": ["search over shapes, conformers and spins, with the learned potential OrbMol-v2, 3 runs (9 to 35 atoms): 11 to 474 s each on 4 vCPUs (AMD EPYC).", "PBE0-D3(BJ) relaxations and vibrations, in the DFT code (35 atoms): 406 s on 16 vCPUs (AMD EPYC).", "single points in four functionals, with PBE0's charges and bond orders, in the DFT code (35 atoms): 265 s on 16 vCPUs (AMD EPYC).", "PBE0-D3(BJ) relaxations and vibrations, in the DFT code (26 atoms): 1,831 s on 8 vCPUs (AMD EPYC).", "single points in four functionals, with PBE0's charges and bond orders, in the DFT code (26 atoms): 555 s on 8 vCPUs (AMD EPYC).", "PBE0-D3(BJ) relaxations and vibrations, in the DFT code (9 atoms): 16 s on 4 vCPUs (AMD EPYC).", "single points in four functionals, with PBE0's charges and bond orders, in the DFT code (9 atoms): 31 s on 4 vCPUs (AMD EPYC).", "CCSD(T) in a triple-zeta basis, and MP2 in a quadruple-zeta one, in the DFT code, 2 runs (26 to 35 atoms): 70 to 85 s each on one H200.", "CCSD(T) in a triple-zeta basis, and MP2 in a quadruple-zeta one, in the DFT code (9 atoms): 28 s on 8 vCPUs (AMD EPYC).", "PBE0-D3(BJ) single points of the two unrelaxed fragments, in the DFT code (26 atoms): 33 s on 8 vCPUs (AMD EPYC)."]}